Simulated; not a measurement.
{"formula": "ZnScGaO4", "space_group": "Imma", "property": "relaxed structure and formation energy", "method": {"name": "r²SCAN", "program": "dft", "known_error": "On oxides and halides in our tests, it missed measured formation enthalpies by 0.07 eV per atom and volumes by 1% on average. Its competing phases and elements may have used any of our builds. Put on one zero, their energies agreed within 0.13 meV per atom in nine of ten, but about one magnetic run in fifty ended in another state."}, "notes": ["A learned potential took the relaxation's first steps, and DFT finished it. No distortion of lower symmetry was looked for, except any that an order of spins or orbitals brings, so the crystal may be unstable against one.", "The hull is built from a list of measured and predicted phases of these elements, in the same method. Most of those were relaxed by a learned potential and then loosely by DFT, which in a few left the potential's cell as it was.", "In our tests the cohesive energies of 22 transition metals missed by 0.4 eV per atom on average, and a compound carries its elements' errors in proportion.", "A label such as O1 counts that element's sites, in the structure's order.", "Our list of phases has no other structure of this formula, so none was compared.", "The gap in r²SCAN is typically 20 to 30% too narrow, by our tests."], "values": {"formation_energy_eV_per_atom": -2.564, "energy_above_hull_meV_per_atom": 54, "cohesive_energy_eV_per_atom": 5.38, "band_gap_eV": 3.35, "gap_is_direct": false, "least_direct_gap_eV": 3.42, "density_g_per_cm3": 5.22, "volume_Å3_per_atom": 11.1, "magnetic_order": "none", "dimensions_of_bonding": 3, "is_polar": false, "nearest_neighbours_Å": {"Zn–O": 1.97, "Ga–O": 2.0, "Sc–O": 2.08}, "neighbours": {"Zn": "4 O (2 at 1.97 and 2 at 2.03 Å) [ZnO₄ tetrahedron, angles 107 to 114°]", "Sc": "6 O (4 at 2.08 and 2 at 2.11 Å) [ScO₆ octahedron, angles 83 to 97°]", "Ga": "6 O (2 at 2.00 and 4 at 2.02 Å) [GaO₆ octahedron, angles 85 to 95°]", "O1": "2 Ga at 2.02 Å, 1 Zn at 2.03 Å and 1 Sc at 2.11 Å", "O2": "1 Zn at 1.97 Å, 1 Ga at 2.00 Å and 2 Sc at 2.08 Å"}, "shortest_distances_of_other_pairs_Å": {"Ga–Ga": 2.98, "Sc–Ga": 3.02, "Sc–Sc": 3.06, "Zn–Ga": 3.5, "Zn–Sc": 3.51, "Zn–Zn": 3.69}, "lowest_mixture_of_other_formulas": [{"formula": "ZnGa2O4", "space_group": "Fd-3m", "share_of_atoms": 0.5, "formation_energy_eV_per_atom": -2.012, "structure_is_from": "the Materials Project"}, {"formula": "Sc2O3", "space_group": "Ia-3", "share_of_atoms": 0.357, "formation_energy_eV_per_atom": -3.857, "structure_is_from": "the Materials Project"}, {"formula": "ZnO", "space_group": "P6_3mc", "share_of_atoms": 0.143, "formation_energy_eV_per_atom": -1.636, "structure_is_from": "the Materials Project"}], "energy_above_that_mixture_meV_per_atom": 54}, "structure": {"cell": {"a": 5.967, "b": 6.118, "c": 8.51}, "sites": [["Zn", "4e", 0, 0.25, 0.6225], ["Sc", "4a", 0, 0, 0], ["Ga", "4c", 0.25, 0.25, 0.25], ["O", "8h", 0, 0.0276, 0.2472], ["O", "8i", 0.2352, 0.25, 0.0148]], "relaxed_in": "r²SCAN", "before_relaxation": {"source": "a calculated one from the Alexandria database", "space_group": "Imma", "cell": {"a": 6.051, "b": 6.189, "c": 8.63}, "sites": [["Zn", "4e", 0, 0.25, 0.622], ["Sc", "4a", 0, 0, 0], ["Ga", "4c", 0.25, 0.25, 0.25], ["O", "8h", 0, 0.0274, 0.2462], ["O", "8i", 0.2336, 0.25, 0.0141]]}}, "notes_on_the_results": {"notes": ["Through its 4 O, Zn shares corners with 6 Sc and 6 Ga. Through its 6 O, Sc shares edges with 2 Sc and 4 Ga, and corners with 6 Zn. Through its 6 O, Ga shares edges with 4 Sc and 2 Ga, and corners with 6 Zn.", "The formation energy is relative to hcp Zn, hcp Sc (ferromagnetic in r²SCAN, unlike the real metal; the moments lower that metal by about 40 meV per Sc atom), α-Ga and O₂ molecules.", "No moments survive from a start with parallel spins.", "The band gap is indirect, from a point near k = (0, 0.3, 0) to Γ. The least direct gap lies at Γ. Here k is in the reciprocal axes of the conventional cell."]}, "run_times": {"relaxation_and_ground_state": ["The learned potential PET-MAD, first guess at the structure, which DFT may not use (14 atoms): 15 s on 4 vCPUs (Intel Xeon).", "r²SCAN single point, 2 runs (14 atoms): 10 s (288 k-points) and 11 s (4×4×4 k-mesh, spin-polarised) on 4 vCPUs (AMD EPYC).", "r²SCAN relaxation (14 atoms, 4×4×4 k-mesh, 5 steps): 14 s on 4 vCPUs (AMD EPYC).", "r²SCAN single point with band energies, 2 runs (14 atoms, 4×4×4 k-mesh): 9 s (bands at 11 k-points) and 14 s (bands at 93 k-points) on 4 vCPUs (AMD EPYC).", "Together these used 4.9 vCPU-minutes."]}}